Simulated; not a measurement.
{"formula": "TaCo4Pd", "space_group": "F-43m", "property": "optical response and colour of a metal", "method": {"name": "r²SCAN", "program": "dft", "known_error": "In our tests on 21 metals, its reflectance near 633 nm missed the measured one by 4 percentage points in the median, but by 19 to 28 in copper, TiN and AuAl₂, and in an earlier test by 38 in VN."}, "notes": ["The spectrum is that of independent particles, without local fields or spin–orbit coupling. The free electrons' damping isn't calculated, but taken as 0.1 eV. The transitions between bands are smeared by 0.1 eV, and their lifetimes, which would smooth peaks and dips, are left out.", "A reflectance is a flat surface's at normal incidence, and the colour is that of its mirror reflection in daylight. They and ε are means over polarisations. The film is free-standing and has that mean ε, and the sunlight is AM1.5G. The sphere is far smaller than the wavelength, and a value for a range is a mean over photon energy. The dip is the lowest clear local minimum from 390 to 750 nm, and its place is only rough.", "These are the figures of the magnetic order that is given, and can change much with that order. The plasma energy and colour can be far off if the moments are false.", "The lowest plasmon is taken as the first energy at which ε₁ rises through zero with an ε₂ under 2, or under 5 if that zero is sharp. The strongest peak of energy loss can lie far higher. Over 8 eV ε₁ often grazes zero, so the plasmon can be many eV wide, and another zero could have counted. Its energy hasn't been tested against measurement.", "The remaining notes are on the crystal's structure and ground state.", "r²SCAN puts the magnetic metals Cr, Fe and Co too low in energy beside many of their compounds, so one that has been made can seem unstable, most of all where that element is among its competing phases.", "r²SCAN can give a metal moments that are too large, or that the real one lacks, and can choose the wrong order."], "values": {"unscreened_plasma_energy_of_free_electrons_eV": 3.69, "lowest_plasmon_eV": 9.64, "interband_onset_eV": null, "reflectance_percent": {"450 nm": 57, "550 nm": 52, "633 nm": 60, "650 nm": 62}, "permittivity_at_633_nm": {"ε1": -5.0, "ε2": 23}, "dip_in_reflectance": {"wavelength_nm": 550, "reflectance_percent": 52}, "interband_ε2": {"0.5 eV": 67, "0.75 eV": 68, "1 eV": 55, "1.25 eV": 43, "1.5 eV": 35, "2 eV": 21, "3 eV": 18, "5 eV": 9.5}, "plasmonic_quality_−ε1/ε2_at_633_nm": 0.22, "colour_CIELAB": {"L*": 79, "a*": 4, "b*": -2, "C*": 4}, "sunlight_absorbed_by_an_opaque_piece_percent": 38, "daylight_through_a_10_nm_film_percent": 20, "absorption_of_a_small_sphere_in_water_um2_per_um3": {"400 to 700 nm": 12, "700 to 1350 nm": 3.8}, "mean_interband_ε2_from_800_to_2500_nm": 54}, "structure": {"cell": {"a": 6.691}, "sites": [["Ta", "4a", 0, 0, 0], ["Co", "16e", 0.6256, 0.6256, 0.6256], ["Pd", "4c", 0.25, 0.25, 0.25]], "relaxed_in": "r²SCAN", "starting_structure": "a calculated one from the Alexandria database"}, "ground_state": {"method": "r²SCAN", "program": "dft", "energy_above_hull_meV_per_atom": 30, "magnetic_order": "ferromagnetic"}, "notes_on_the_results": {"notes": ["The mean ε₁ first rises through zero at 0.56 eV, but with an ε₂ of 73 that is too damped to count as a plasmon. The lowest zero that is sharp, or has little loss, is the plasmon at 9.64 eV.", "The mean ε₂ of the transitions between bands is already over 1 at 0.3 eV, the lowest energy that is looked at, so no onset is given. A clear window, in which it stays under 1 just above the plasmon, is looked for only where the plasmon lies under 5 eV.", "The absorption of a small sphere of it in water has no strong, clear peak between 0.5 and 5 eV, but rises to 55 μm² per μm³ by 5 eV. The sphere's plasmon needs ε₁ near −3.5 and a small ε₂."]}, "run_times": {"this_property": ["r²SCAN single point with independent-particle optics (6 atoms, 11×11×11 k-mesh, 108 bands, k·p interpolation between the k-points, spin-polarised): 1.9 min on 4 vCPUs (AMD EPYC)."]}}